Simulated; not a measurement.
{"step": "Al(CH3CH(CH2)CH3)2(acac)* → Al(CH3CH(CH2)CH3)2* + acac*", "abbreviations": {"CH3CH(CH2)CH3": "isobutyl, C4H9", "acac": "acetylacetonate, C5H7O2"}, "face": "η₂-CuAl(001)", "about": "Part of a network of reactions for the thermal atomic layer deposition of CuAl on itself. The slab was cut from the crystal at rev-vdW-DF2's lattice (a = 12.064, b = 4.085, c = 6.914 Å), and is 11.3 Å thick, with its lowest 70% of atoms held and Al and Cu outermost. That cell is monoclinic, with β = 124.9°. In rev-vdW-DF2 it had the lowest surface energy of 43 endings of 6 low-index faces that aren't polar, each in its smallest cell, at chemical potentials midway between those of the film's equilibria with its two neighbouring solids. In rev-vdW-DF2's tests of this slab with Cl, CO and an adatom, a finer k-mesh than the energies' moved an energy of adsorption by up to 0.02 eV (1.6%), a wider cell (where the site was the same) by 0.01 eV (1.1%), and more held layers by 0.05 eV (3.6%), where the percentages are of those energies' mean size. The film is taken to be this form of the crystal, though it may grow in another, or be amorphous.", "method": "Plane-wave PAW DFT in our DFT code. rev-vdW-DF2 made the structures and vibrations, from starts that learned potentials proposed, and r²SCAN+rVV10, optB88-vdW and RPBE are single points on those structures. optB88-vdW is close kin to rev-vdW-DF2, so their agreement shows little, and RPBE has no dispersion, so it binds large fragments too weakly. A star marks what is adsorbed. Each fragment is alone in its cell on a clean face, where a film that grows is crowded and rough. Energies are electronic, with no zero-point energy unless they say so. The slab is Al72Cu66, with its lowest 96 atoms held, in a cell of 1.48 nm² by 32.5 Å, with a dipole correction. Its k-mesh is 2×2 shifted for structures and 3×3 shifted for energies, which are extrapolated from a Gaussian smearing of 0.2 eV. Each energy had a search for lower electronic states. rev-vdW-DF2's also tested for a magnet, and the other methods have spin only where it found one. Wavenumbers are with the slab held still, so by the reduced mass the stretch of a bond to one of its atoms is too low, by up to about half where that atom is much the lighter. Reactants and products are each at their lowest found, and apart, from runs that aren't among those timed here. Free molecules and solids were relaxed in rev-vdW-DF2 too, in cells and meshes of their own, and each method has one cutoff for them and the slab. Atoms count as bonded within 1.22 times the sum of their covalent radii plus 0.1 Å, and hollows of different stacking aren't told apart.", "search": "The learned potential PET-MAD began 32 scans, and refined the lowest, which it also tried at 24 other places. Another learned potential climbed from 32 copies of the lowest tops. DFT tried 3 of the lowest paths, and a lower one may exist. Moves between sites and conformers are taken to be faster than the step. One calculator jumped between all these structures, which is the likely cause of any warning on its trajectory's energy.", "known_errors": ["Against 15 barriers of small molecules on Ru, Rh, Ir and NiAl, derived from measurements (three are those of functionals that match molecular beams, one of them RPBE), the mean absolute error was 0.41 eV (46% of the mean size) in rev-vdW-DF2, 0.50 (55%) in r²SCAN+rVV10, 0.35 (39%) in optB88-vdW and 0.16 (18%) in RPBE. On average rev-vdW-DF2 put the 7 from the gas 0.56 eV (77%) too low, the 5 splittings on the surface 0.29 eV (31%) too low and the 3 recombinations 0.28 eV (22%) too high. In rev-vdW-DF2, 29 differences between them of over 0.2 eV (0.87 on average) were 58% off, and 86% had the right sign. So rev-vdW-DF2 missed our pass mark (0.2 eV and 25%, with differences under 50% off and 85% right in sign). RPBE met it. Trends between faces are barely tested. No measured case had a halogen, a precursor or a large ligand, or was on Mo or a silicide.", "In all 26 whole reactions that were checked against tabulated enthalpies (of metal halides, carbonyls and RuO₄), all four methods put the way from the gaseous precursor to the film too far uphill, by a mean 1.6 to 1.9 eV a molecule (47% to 57% of the mean size). Their spread doesn't show this error, and how it's shared among the steps is unknown.", "A random 162 steps were searched again on PET-MAD alone, about three times as hard and from another seed. In rev-vdW-DF2 its top was over 0.1 eV lower (about 14% of a typical barrier) in 24, and that much higher in 11. Only 10 of the lower ones were converged saddles that lead to the products, and those were at most 0.5 eV lower.", "As a test of the program alone, VASP made r²SCAN+rVV10 single points on the same structures for 1099 steps of smaller fragments without spin. Its barriers differed from our DFT code's by a mean 0.004 eV (0.6% of their mean size), and by at most 0.03."], "outcome": "On the lowest proposed path DFT couldn't converge this step's saddle, so the barrier is only an estimate, which may be too high or too low. The top is no stationary point: DFT relaxed it with its reacting coordinates held where PET-MAD's path was highest, and with springs on any other bond within the adsorbate that was about to part. Its distances from the slab were held too, as a first relaxation slid away from that point or was otherwise unsound. ", "reaction_energy_eV": {"rev-vdW-DF2": 0.85, "r²SCAN+rVV10": 0.88, "optB88-vdW": 0.99, "RPBE": 0.41, "range": "0.58 eV, 74% of their mean size (0.14 eV without RPBE)", "signs": "agree"}, "in_rev-vdW-DF2": {"apart": {"Al(CH3CH(CH2)CH3)2(acac)*": "O to 1 Al (×2); C to 1 Al", "Al(CH3CH(CH2)CH3)2*": "Al to 3 Al and 2 Cu; C to 1 Al", "acac*": "O to 1 Al (×2)"}, "at_the_top": {"bonds_to_the_slab_Å": {"Al1–Cu(s)": [2.38], "Al1–Al(s)": [2.97], "C32–Cu(s)": [2.15], "O33–Al(s)": [1.77], "C34–Al(s)": [2.21], "O41–Al(s)": [1.8]}, "own_bonds_Å": {"Al1–C2": 1.99, "C2–C5": 1.54, "Al1–C15": 2.0, "C15–C18": 1.54, "C28–C32": 1.52, "C32–O33": 1.4, "C32–C34": 1.5, "C34–C36": 1.4, "C36–C37": 1.5, "C36–O41": 1.31}, "bader_charge_e": -1.43, "bader_charges_e": {"Al1": 1.99, "C2": -0.66, "C5": 0.09, "C7": 0.0, "C11": 0.01, "C15": -0.71, "C18": 0.09, "C20": 0.02, "C24": 0.02, "C28": 0.04, "C32": 0.39, "O33": -1.3, "C34": -0.39, "C36": 0.67, "C37": 0.01, "O41": -1.36}, "work_function_eV": {"clean": 4.1, "with_it": 3.75}, "d_band_centre_of_the_bonded_atoms_when_clean_eV": -3.42, "largest_move_of_a_slab_atom_Å": 0.39, "wavenumbers_cm-1": "22 32 40 41 53 65 68 79 84 89 92 109 119 134 136 165 185 192 211 233 242 246 250 267 271 280 310 331 340 359 363 371 393 406 448 464 465 547 553 590 595 628 639 666 786 790 811 846 893 896 899 931 934 941 944 957 986 990 993 1001 1004 1006 1046 1067 1145 1146 1146 1154 1162 1182 1198 1206 1287 1289 1306 1313 1334 1337 1339 1349 1354 1355 1358 1373 1392 1402 1410 1413 1420 1422 1424 1430 1437 1439 1442 1446 1450 1484 2772 2853 2865 2871 2872 2889 2893 2903 2904 2912 2932 2946 2956 2959 2965 2967 2973 2980 2988 2991 2994 3006 3006 3018 3029"}}, "notes": ["Whatever has over nine atoms other than H is in a wider cell than the rest. Each energy is taken against its own cell's clean slab.", "No barrier was sought between the gas and its adsorbed state."], "run_times": ["a search for a fragment's poses with the learned potential PET-MAD (179 atoms): 2,216 s on 16 vCPUs (AMD EPYC).", "a search for a step's saddles with the learned potential PET-MAD (179 atoms): 4,943 s on 16 vCPUs (AMD EPYC).", "rev-vdW-DF2 search for a saddle and its ends in our DFT code, with the learned potential PET-MAD choosing the steps, 2 runs (179 atoms): 15,078 to 16,733 s each on 16 vCPUs (Intel Xeon).", "rev-vdW-DF2 relaxation of a slab in our DFT code (138 atoms): 83 s on 16 vCPUs (AMD EPYC).", "rev-vdW-DF2 single point on a slab in our DFT code, with a search for lower electronic states, 3 runs (138 to 179 atoms): 90 to 1,297 s each on 16 vCPUs (AMD EPYC, Intel Xeon).", "r²SCAN+rVV10 single point on a slab in our DFT code, with a search for lower electronic states, 2 runs (138 to 179 atoms): 339 to 735 s each on 16 vCPUs (AMD EPYC, Intel Xeon).", "optB88-vdW single point on a slab in our DFT code, with a search for lower electronic states, 2 runs (138 to 179 atoms): 107 to 152 s each on 16 vCPUs (AMD EPYC).", "RPBE single point on a slab in our DFT code, with a search for lower electronic states, 2 runs (138 to 179 atoms): 117 to 241 s each on 16 vCPUs (AMD EPYC, Intel Xeon).", "searches for saddles and their ends with a learned potential, and not DFT (179 atoms): 41 s on one shared H100.", "rev-vdW-DF2 relaxation of a held top in our DFT code, with the learned potential PET-MAD choosing the steps (179 atoms): 246 s on 16 vCPUs (Intel Xeon).", "rev-vdW-DF2 force constants of an adsorbate by finite differences in our DFT code, 7 runs (179 atoms): 1,166 to 2,079 s each on 16 vCPUs (AMD EPYC, Intel Xeon)."]}